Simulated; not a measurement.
{"formula": "Sc2Ni6Al", "space_group": "P-3m1", "property": "plasma frequency and Fermi velocity", "method": {"name": "r²SCAN", "program": "The DFT code and BoltzTraP2 26.3.1", "known_error": "In our tests on 28 metals, its plasma frequencies missed the measured ones by 13% in the median and were mostly too high, most of all in the magnets Fe and FeSn, at 1.7 and 2.6 times the measured."}, "notes": ["BoltzTraP2 interpolated the bands from 181 irreducible k-points. The sums over the Fermi surface are at 300 K, without spin–orbit coupling. The plasma frequency is Drude's, unscreened. All electrons are taken to have one mean free path λ, which isn't calculated. Correlations that make electrons heavier are left out."], "values": {"plasma_frequency_eV": 3.68, "rms_fermi_velocity_1e5_m_per_s": 3.57, "resistivity_times_mean_free_path_1e-16_ohm_m2": 13.8, "lowest_plasma_frequency_eV": 2.97, "highest_plasma_frequency_eV": 4.79, "resistivity_times_mean_free_path_along_best_axis_1e-16_ohm_m2": 9.19, "resistivity_times_mean_free_path_along_worst_axis_1e-16_ohm_m2": 18.4}, "structure": {"cell": {"a": 5.038, "c": 5.397}, "sites": [["Sc", "2d", "1/3", "2/3", 0.162], ["Ni", "6i", 0.1751, 0.8249, 0.6715], ["Al", "1a", 0, 0, 0]], "relaxed_in": "r²SCAN", "starting_structure": "a calculated one from the Alexandria database"}, "ground_state": {"method": "r²SCAN", "program": "dft", "energy_above_hull_meV_per_atom": 81, "magnetic_order": "none"}, "notes_on_the_results": {"notes": ["The plasma frequency is 2.97 eV in the ab plane and 4.79 along c, with a root mean square of 3.68. On their own k-mesh, these sums have 0.54 states per eV and atom at the Fermi level.", "The resistivity times λ is 18.4 × 10⁻¹⁶ Ω m² in the ab plane and 9.19 along c, with a harmonic mean of 13.8."]}, "run_times": {"this_property": ["r²SCAN single point with band energies (9 atoms, 486 k-points, bands at 88 k-points): 30 s on 4 vCPUs (Intel Xeon).", "r²SCAN single point with band energies, 2 runs (9 atoms, 486 k-points): 11 s (bands at 181 k-points) and 11 s (bands at 320 k-points) on 16 vCPUs (AMD EPYC).", "BoltzTraP2, band interpolation and Boltzmann transport, 2 runs (9 atoms, 7 bands): 4 s (88 irreducible k-points) and 4 s (181 irreducible k-points) on 4 vCPUs (AMD EPYC).", "Together these used 8.4 vCPU-minutes."]}}